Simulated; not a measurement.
{"formula": "PdS2", "space_group": "Pnnm", "property": "optical response and colour of a metal", "method": {"name": "r²SCAN", "program": "dft", "known_error": "In our tests on 21 metals, its reflectance near 633 nm missed the measured one by 4 percentage points in the median, but by 19 to 28 in copper, TiN and AuAl₂, and in an earlier test by 38 in VN."}, "notes": ["The spectrum is that of independent particles, without local fields or spin–orbit coupling. The free electrons' damping isn't calculated, but taken as 0.1 eV. The transitions between bands are smeared by 0.1 eV, and their lifetimes, which would smooth peaks and dips, are left out.", "A reflectance is a flat surface's at normal incidence, and the colour is that of its mirror reflection in daylight. They and ε are means over polarisations. The film is free-standing and has that mean ε, and the sunlight is AM1.5G. The sphere is far smaller than the wavelength, and a value for a range is a mean over photon energy. The dip is the lowest clear local minimum from 390 to 750 nm, and its place is only rough.", "The lowest plasmon is taken as the first energy at which ε₁ rises through zero with an ε₂ under 2, or under 5 if that zero is sharp. The strongest peak of energy loss can lie far higher."], "caution": "The crystal's structure or ground state is in some doubt; see the notes after the results.", "structure": {"cell": {"a": 4.827, "b": 5.752, "c": 3.841}, "sites": [["Pd", "2a", 0, 0, 0], ["S", "4g", 0.1715, 0.3977, 0]], "relaxed_in": "r²SCAN", "starting_structure": "a calculated one from the Open Quantum Materials Database"}, "values": {"unscreened_plasma_energy_of_free_electrons_eV": 4.44, "least_unscreened_plasma_energy_over_polarisations_eV": 4.04, "polarisation_of_plasmon_and_onset": "along a", "lowest_plasmon_eV": 3.99, "interband_onset_eV": null, "width_of_clear_window_above_plasmon_eV": 0.0, "reflectance_percent": {"450 nm": 35, "550 nm": 30, "633 nm": 38, "650 nm": 40}, "permittivity_at_633_nm": {"ε1": 0.47, "ε2": 5.3}, "dip_in_reflectance": {"wavelength_nm": 520, "reflectance_percent": 28}, "interband_ε2": {"0.5 eV": 76, "0.75 eV": 29, "1 eV": 20, "1.25 eV": 10, "1.5 eV": 5.5, "2 eV": 5.5, "3 eV": 9.7, "5 eV": 4.2}, "colour_CIELAB": {"L*": 63, "a*": 9, "b*": -3, "C*": 10}, "sunlight_absorbed_by_an_opaque_piece_percent": 45, "daylight_through_a_10_nm_film_percent": 55, "width_of_hyperbolic_range_eV": 0.0, "absorption_of_a_small_sphere_in_water_um2_per_um3": {"400 to 700 nm": 24, "700 to 1350 nm": 12}, "mean_interband_ε2_from_800_to_2500_nm": 22}, "ground_state": {"method": "r²SCAN", "program": "dft", "energy_above_hull_meV_per_atom": 87, "magnetic_order": "none"}, "notes_on_the_results": {"notes": ["The free electrons' plasma energy is 4.44 eV (4.9 along a, 4.3 along b and 4.0 along c). The plasmon is given for light polarised along a, where the crystal conducts best. That polarisation's ε₁ first rises through zero at 2.18 eV, but with an ε₂ of 5.5 that is too damped to count as a plasmon. The lowest zero that is sharp, or has little loss, is the plasmon at 3.99 eV. By axis, the lowest plasmons are: 3.99 eV (a zero at 2.18 eV is too damped) along a, 1.68 eV along b and none under 8 eV (a zero at 2.24 eV is too damped) along c.", "Up to 8 eV, the mean ε₂ of the transitions between bands has local peaks of 9.7 at 3.0 eV and 6.6 at 5.7 eV. For light polarised along a, the ε₂ of the transitions between bands is already over 1 at 0.3 eV, the lowest energy that is looked at, so no onset is given. It is over 1 at the plasmon, so no clear window, in which it would stay under 1, opens there.", "At 633 nm, by axis, ε is −3.2 + 4.4i along a, 5.2 + 6.4i along b and −0.57 + 5.2i along c. Depending on the polarisation, it reflects 51% along a, 28% along b and 34% along c, a contrast of 22 points by the unrounded values.", "Between 0.5 and 5 eV, a small sphere of it in water absorbs with its most prominent peak at 3.83 eV, where its cross-section for each volume is 67 μm² per μm³ and ε is −1.1 + 3.2i for the polarisation that absorbs most. The sphere's plasmon needs ε₁ near −3.5 and a small ε₂.", "From 2.75 eV to 3.51 eV, ε₁ is negative for one polarisation and positive for another, and that is the widest of several such stretches. But to count as hyperbolic it has to be larger in size than ε₂ in both, and no such range is 0.05 eV wide. Within that stretch it comes nearest at 3.12 eV, where ε is −2.1 + 8.8i along a, 1.8 + 12i along b and 1.6 + 6.7i along c.", "The remaining notes are on the crystal's structure and ground state.", "The crystal lies 87 meV per atom above another structure of this formula, a measured one (COD 2310589) in space group Pbca."]}, "run_times": {"this_property": ["r²SCAN single point with independent-particle optics (6 atoms, 540 k-points, 270-point k-mesh for the optics, 74 bands, k·p interpolation between the k-points): 54 s on 4 vCPUs (Intel Xeon)."]}}